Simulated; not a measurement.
{"formula": "Ba2ZnAl4Ge3", "space_group": "P-4m2", "property": "electric field gradients and quadrupole couplings", "method": {"name": "r²SCAN", "program": "dft", "known_error": "In our tests on 74 crystals, 83 quadrupole couplings of various elements lay typically 10% from the measured ones, and within 25% four times in five, though small ones can be far off."}, "notes": ["The gradients are for atoms at rest. Vzz is the tensor's principal value of largest size. A coupling is the size of eQVzz/h, for the isotope's tabulated quadrupole moment Q (Stone, IAEA, INDC(NDS)-0833, 2021). A site's number counts its element's sites in the structure's order."], "caution": "Some of these results are doubtful; see the notes after them.", "values": {"sites": {"Ba": {"Vzz_1e21_V_per_m2": -2.0, "asymmetry": 0.18, "isotope": "137Ba", "quadrupole_coupling_size_MHz": 11.4, "highest_NQR_line_MHz": 5.75}, "Zn": {"Vzz_1e21_V_per_m2": -4.89, "asymmetry": 0.0, "isotope": "67Zn", "quadrupole_coupling_size_MHz": 14.4, "highest_NQR_line_MHz": 4.33}, "Al1": {"Vzz_1e21_V_per_m2": -1.16, "asymmetry": 0.0, "Vzz_axis": "along c", "isotope": "27Al", "quadrupole_coupling_size_MHz": 4.12, "highest_NQR_line_MHz": 1.24}, "Al2": {"Vzz_1e21_V_per_m2": -1.07, "asymmetry": 0.0, "Vzz_axis": "along c", "isotope": "27Al", "quadrupole_coupling_size_MHz": 3.79, "highest_NQR_line_MHz": 1.14}, "Al3": {"Vzz_1e21_V_per_m2": -1.95, "asymmetry": 0.12, "Vzz_axis": "at right angles to c", "isotope": "27Al", "quadrupole_coupling_size_MHz": 6.9, "highest_NQR_line_MHz": 2.06}, "Ge1": {"Vzz_1e21_V_per_m2": -10.4, "asymmetry": 0.0, "isotope": "73Ge", "quadrupole_coupling_size_MHz": 49.3, "highest_NQR_line_MHz": 8.22}, "Ge2": {"Vzz_1e21_V_per_m2": -0.5, "asymmetry": 0.28, "isotope": "73Ge", "quadrupole_coupling_size_MHz": 2.36, "highest_NQR_line_MHz": 0.392}}}, "structure": {"cell": {"a": 4.67, "c": 10.414}, "sites": [["Ba", "2g", 0, 0.5, 0.2416], ["Zn", "1a", 0, 0, 0], ["Al", "1c", 0.5, 0.5, 0.5], ["Al", "1d", 0, 0, 0.5], ["Al", "2g", 0, 0.5, 0.8804], ["Ge", "1b", 0.5, 0.5, 0], ["Ge", "2g", 0, 0.5, 0.6231]], "relaxed_in": "r²SCAN", "starting_structure": "a calculated one from the Alexandria database"}, "ground_state": {"method": "r²SCAN", "program": "dft", "energy_above_hull_meV_per_atom": 92, "magnetic_order": "none"}, "notes_on_the_results": {"notes": ["By Löwdin's projections, Al1's p orbital along the axis of Vzz holds 0.68 electrons, and the two across it 0.58 each on average; Al2's p orbital along the axis of Vzz holds 0.67 electrons, and the two across it 0.58 each on average; Al3's p orbital along the axis of Vzz holds 0.97 electrons, and the two across it 0.65 each on average. These counts move charge from anions to cations, so they compare only between sites with like neighbours, and to about 0.03 electron. In our tests such counts followed large changes of a gradient, but not always those of about 10%.", "At Ba, Zn, Ge1 and Ge2, a coarser mesh of k-points may change the gradient by up to a quarter, or by 0.04 × 10²¹ V/m² where it is small."]}, "run_times": {"this_property": ["r²SCAN single point with electric field gradients (10 atoms, 1,800 k-points): 20 s on 16 vCPUs (AMD EPYC).", "r²SCAN single point with electric field gradients (10 atoms, 784 k-points): 28 s on 4 vCPUs (AMD EPYC).", "r²SCAN single point (10 atoms, 384 k-points): 24 s on 4 vCPUs (AMD EPYC).", "Together these used 8.8 vCPU-minutes."]}}